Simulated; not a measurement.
{"formula": "Ca3Rh3Si2", "space_group": "Pnma", "property": "electric field gradients and quadrupole couplings", "method": {"name": "r²SCAN", "program": "dft", "known_error": "In our tests on 74 crystals, 83 quadrupole couplings of various elements lay typically 10% from the measured ones, and within 25% four times in five, though small ones can be far off."}, "notes": ["The gradients are for atoms at rest. Vzz is the tensor's principal value of largest size. A coupling is the size of eQVzz/h, for the isotope's tabulated quadrupole moment Q (Stone, IAEA, INDC(NDS)-0833, 2021). A site's number counts its element's sites in the structure's order."], "caution": "Some of these results are doubtful; see the notes after them.", "structure": {"cell": {"a": 7.791, "b": 14.155, "c": 5.74}, "sites": [["Ca", "4c", 0.1733, 0.25, 0.0952], ["Ca", "8d", 0.0285, 0.1087, 0.6317], ["Rh", "4c", 0.3299, 0.25, 0.5502], ["Rh", "8d", 0.1586, 0.039, 0.1123], ["Si", "8d", 0.1262, 0.5972, 0.8722]], "relaxed_in": "r²SCAN", "starting_structure": "a calculated one from the Alexandria database"}, "values": {"sites": {"Ca1": {"Vzz_1e21_V_per_m2": 2.62, "asymmetry": 0.71, "Vzz_axis": "at 63° to its shortest bond (to Rh)", "isotope": "43Ca", "quadrupole_coupling_size_MHz": 2.58, "highest_NQR_line_MHz": 0.524}, "Ca2": {"Vzz_1e21_V_per_m2": -2.3, "asymmetry": 0.7, "Vzz_axis": "at 40° to its shortest bond (to Rh)", "isotope": "43Ca", "quadrupole_coupling_size_MHz": 2.27, "highest_NQR_line_MHz": 0.461}, "Rh1": {"Vzz_1e21_V_per_m2": -6.07, "asymmetry": 0.69}, "Rh2": {"Vzz_1e21_V_per_m2": -6.75, "asymmetry": 0.6}, "Si": {"Vzz_1e21_V_per_m2": 2.38, "asymmetry": 0.84}}}, "ground_state": {"method": "r²SCAN", "program": "dft", "energy_above_hull_meV_per_atom": 17, "magnetic_order": "none"}, "notes_on_the_results": {"notes": ["At Rh1, Rh2 and Si, a coarser mesh of k-points may change the gradient by up to a quarter, or by 0.04 × 10²¹ V/m² where it is small.", "Where the asymmetry is near 1, Vzz's sign and axis say little."]}, "run_times": {"this_property": ["r²SCAN single point with electric field gradients, 2 runs (32 atoms): 22 s (80 k-points) and 41 s (168 k-points) on 16 vCPUs (Intel Xeon)."]}}